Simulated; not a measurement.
{"formula": "Y6BiSb5", "space_group": "C2/m", "property": "optical response and colour of a metal", "method": {"name": "r²SCAN+rVV10", "program": "dft", "known_error": "In our tests on 21 metals, its reflectance near 633 nm missed the measured one by 4 percentage points in the median, but by 19 to 28 in copper, TiN and AuAl₂, and in an earlier test by 38 in VN."}, "notes": ["The spectrum is that of independent particles, without local fields or spin–orbit coupling. The free electrons' damping isn't calculated, but taken as 0.1 eV. The transitions between bands are smeared by 0.1 eV, and their lifetimes, which would smooth peaks and dips, are left out.", "A reflectance is a flat surface's at normal incidence, and the colour is that of its mirror reflection in daylight. They and ε are means over polarisations. The film is free-standing and has that mean ε, and the sunlight is AM1.5G. The sphere is far smaller than the wavelength, and a value for a range is a mean over photon energy.", "The lowest plasmon is taken as the first energy at which ε₁ rises through zero with an ε₂ under 2, or under 5 if that zero is sharp. The strongest peak of energy loss can lie far higher. Over 8 eV ε₁ often grazes zero, so the plasmon can be many eV wide, and another zero could have counted. Its energy hasn't been tested against measurement."], "structure": {"cell": {"a": 7.595, "b": 13.151, "c": 7.598, "beta": 109.44}, "sites": [["Y", "4i", 0.2528, 0, 0.7488], ["Y", "8j", 0.2477, 0.3317, 0.7481], ["Bi", "2a", 0, 0, 0], ["Sb", "2d", 0, 0.5, 0.5], ["Sb", "4g", 0, 0.3332, 0], ["Sb", "4h", 0, 0.1656, 0.5]], "relaxed_in": "r²SCAN+rVV10", "starting_structure": "a calculated one from the Alexandria database"}, "values": {"unscreened_plasma_energy_of_free_electrons_eV": 2.22, "polarisation_of_plasmon_and_onset": "none, as they are those of the mean ε", "lowest_plasmon_eV": 14.96, "interband_onset_eV": null, "reflectance_percent": {"450 nm": 39, "550 nm": 39, "633 nm": 40, "650 nm": 40}, "permittivity_at_633_nm": {"ε1": 8.6, "ε2": 12}, "interband_ε2": {"0.5 eV": 2.7, "0.75 eV": 0.59, "1 eV": 7.9, "1.25 eV": 16, "1.5 eV": 13, "2 eV": 12, "3 eV": 11, "5 eV": 11}, "colour_CIELAB": {"L*": 69, "a*": 0, "b*": 1, "C*": 1}, "sunlight_absorbed_by_an_opaque_piece_percent": 60, "daylight_through_a_10_nm_film_percent": 35, "width_of_hyperbolic_range_eV": 0.0, "absorption_of_a_small_sphere_in_water_um2_per_um3": {"400 to 700 nm": 12, "700 to 1350 nm": 4.4}, "mean_interband_ε2_from_800_to_2500_nm": 8.3}, "ground_state": {"method": "r²SCAN+rVV10", "program": "dft", "energy_above_hull_meV_per_atom": 0, "magnetic_order": "none"}, "notes_on_the_results": {"notes": ["The mean ε₁ first rises through zero at 0.56 eV, but with an ε₂ of 4.5 that is too damped to count as a plasmon. With such a loss a zero counts only if its width is under a fifth of its energy, and this one's width is 0.13 eV, which depends on the assumed damping. The lowest zero that is sharp, or has little loss, is the plasmon at 14.96 eV.", "Up to 8 eV, the mean ε₂ of the transitions between bands has local peaks of 15 at 1.3 eV and 9.2 at 6.9 eV. It is already over 1 at 0.3 eV, the lowest energy that is looked at, so no onset is given. A clear window, in which it stays under 1 just above the plasmon, is looked for only where the plasmon lies under 5 eV.", "Between 0.5 and 5 eV, a small sphere of it in water absorbs with its most prominent peak at 0.53 eV, where its cross-section for each volume is 9.7 μm² per μm³ and ε is −1.9 + 5.3i. By 5 eV that cross-section has risen further, to 50. The sphere's plasmon needs ε₁ near −3.5 and a small ε₂."]}, "run_times": {"this_property": ["r²SCAN+rVV10 single point with independent-particle optics (12 atoms, 192 k-points, 96-point k-mesh for the optics, 207 bands, k·p interpolation between the k-points): 87 s on 16 vCPUs (AMD EPYC)."]}}